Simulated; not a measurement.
{"formula": "Ca2PtAuAl4", "space_group": "Amm2", "property": "relaxed structure and formation energy", "method": {"name": "r²SCAN", "program": "our DFT code", "known_error": "On alloys and other crystals with few anions or none in our tests, it missed measured formation enthalpies by 0.05 eV per atom and volumes by 1.5% on average. Its competing phases and elements may have used any of our builds. Put on one zero, their energies agreed within 0.13 meV per atom in nine of ten, but about one magnetic run in fifty ended in another state."}, "notes": ["A learned potential took the relaxation's first steps, and DFT finished it. No distortion of lower symmetry was looked for, except any that an order of spins or orbitals brings, so the crystal may be unstable against one.", "The values with spin–orbit coupling rest on a further run, with no atom moved. All the others leave it out. In our tests on six compounds, our DFT code and VASP differed by 0.01 eV per atom on average in the coupling's effect on the formation energy.", "The hull is built from a list of measured and predicted phases of these elements, in the same method. Most of those were relaxed by a learned potential and then loosely by DFT, which in a few left the potential's cell as it was.", "In our tests the cohesive energies of 22 transition metals missed by 0.4 eV per atom on average, and a compound carries its elements' errors in proportion.", "The states at the Fermi level are averaged over about 0.1 eV.", "A label such as Ca1 counts that element's sites, in the structure's order.", "The formation energy is relative to fcc Ca, fcc Pt, fcc Au and fcc Al.", "Our list of phases has no other structure of this formula, so none was compared."], "structure": {"cell": {"a": 7.212, "b": 4.236, "c": 10.527}, "sites": [["Ca", "2a", 0, 0, 0], ["Ca", "2b", 0.5, 0, 0.1222], ["Pt", "2a", 0, 0, 0.2765], ["Au", "2b", 0.5, 0, 0.8428], ["Al", "4c", 0.1887, 0, 0.7173], ["Al", "4c", 0.3003, 0, 0.4034]], "relaxed_in": "r²SCAN", "before_relaxation": {"source": "a calculated one from the Open Quantum Materials Database", "space_group": "Amm2", "cell": {"a": 7.234, "b": 4.278, "c": 10.444}, "sites": [["Ca", "2a", 0, 0, 0], ["Ca", "2b", 0.5, 0, 0.1277], ["Pt", "2a", 0, 0, 0.2787], ["Au", "2b", 0.5, 0, 0.8462], ["Al", "4c", 0.1887, 0, 0.7148], ["Al", "4c", 0.2991, 0, 0.4112]]}}, "values": {"formation_energy_eV_per_atom": -0.776, "energy_above_hull_meV_per_atom": 26, "cohesive_energy_eV_per_atom": 4.23, "band_gap_eV": 0.0, "states_at_fermi_level_per_eV_per_atom": 0.38, "unenhanced_sommerfeld_coefficient_mJ_per_K2_per_mol_of_atoms": 0.88, "density_g_per_cm3": 5.99, "volume_Å3_per_atom": 20.1, "magnetic_order": "none", "formation_energy_with_spin_orbit_eV_per_atom": -0.788, "band_gap_with_spin_orbit_eV": 0.0, "states_at_fermi_level_with_spin_orbit_per_eV_per_atom": 0.38, "dimensions_of_bonding": 3, "is_polar": true, "nearest_neighbours_Å": {"Pt–Al": 2.54, "Au–Al": 2.61, "Ca–Pt": 2.91, "Ca–Au": 2.94}, "neighbours": {"Ca1": "3 Pt (1 at 2.91 and 2 at 3.17 Å) and 10 Al (4 at 3.20, 2 at 3.27 and 4 at 3.40 Å)", "Ca2": "3 Au (1 at 2.94 and 2 at 3.14 Å) and 10 Al (4 at 3.24, 2 at 3.29 and 4 at 3.44 Å)", "Pt": "6 Al (2 at 2.54 and 4 at 2.59 Å) and 3 Ca (1 at 2.91 and 2 at 3.17 Å)", "Au": "6 Al (2 at 2.61 and 4 at 2.64 Å) and 3 Ca (1 at 2.94 and 2 at 3.14 Å)", "Al1": "2 Pt at 2.59 Å, 1 Au at 2.61 Å, 3 Al (1 at 2.72 and 2 at 3.00 Å) and 5 Ca (2 at 3.24, 1 at 3.27 and 2 at 3.40 Å)", "Al2": "1 Pt at 2.54 Å, 2 Au at 2.64 Å, 3 Al (1 at 2.88 and 2 at 3.00 Å) and 5 Ca (2 at 3.20, 1 at 3.29 and 2 at 3.44 Å) [1 more Al at 3.40 Å]"}, "shortest_distances_of_other_pairs_Å": {"Ca–Ca": 3.83}, "lowest_mixture_of_other_formulas": [{"formula": "Ca2Pt3Al9", "space_group": "Cmcm", "share_of_atoms": 0.438, "formation_energy_eV_per_atom": -0.869}, {"formula": "CaAuAl", "space_group": "Pnma", "share_of_atoms": 0.375, "formation_energy_eV_per_atom": -0.752, "structure_is_from": "the Materials Project"}, {"formula": "Ca2PtAl3", "space_group": "P6_3/mmc", "share_of_atoms": 0.188, "formation_energy_eV_per_atom": -0.747, "structure_is_from": "Alexandria"}], "energy_above_that_mixture_meV_per_atom": 26}, "notes_on_the_results": {"notes": ["No moments survive from a start with parallel spins."]}, "run_times": {"relaxation_and_ground_state": ["The learned potential PET-MAD, first guess at the structure, which DFT may not use (8 atoms): 12 s on 4 vCPUs (AMD EPYC).", "Our DFT code, r²SCAN single point, 4 runs (8 atoms): from 12 s (72 k-points, spin-polarised) to 33 s (576 k-points) on 4 vCPUs (AMD EPYC), summing to 84 s.", "Our DFT code, r²SCAN relaxation, 2 runs (8 atoms, 4 steps): 9 s (240 k-points) and 13 s (576 k-points) on 16 vCPUs (AMD EPYC).", "Our DFT code, r²SCAN single point with band energies (8 atoms, 300 k-points, bands at 244 k-points): 10 s on 16 vCPUs (AMD EPYC).", "Our DFT code, r²SCAN single point with density of states (8 atoms, 108 k-points, 864-point k-mesh for the density of states): 18 s on 4 vCPUs (AMD EPYC).", "Our DFT code, r²SCAN+SOC single point with density of states (8 atoms, 108 k-points, 864-point k-mesh for the density of states): 30 s on 16 vCPUs (AMD EPYC).", "Together these used 24 vCPU-minutes."]}}